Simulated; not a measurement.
{"material": "amorphous Al₀.₉Si₀.₁O₁.₅₅ on InSb", "family": "amorphous insulators on silicon, germanium and other cubic channels", "design": {"channel": "InSb", "host": "Al", "guest": "Si", "share": 0.1, "nitrogen": 0}, "what": "one periodic stack of amorphous Al₀.₉Si₀.₁O₁.₅₅ and InSb(001), with two interfaces", "formula": "Al76In48O142Sb40Si8", "method": "A stack is periodic, with two abrupt interfaces on InSb(001), and has no native oxide, interlayer, hydrogen or fixed charge. Both of the channel's faces end in In. The insulator has just enough extra anions to take the electrons of the faces' cut bonds. The insulator was melted and quenched between the faces by the learned potential PET-MAD, with every mass set to 25 u, under restraints that keep the channel whole, its back bonds free of anions, the anions apart and the film unpolarised. Then r²SCAN relaxed it for up to about eight steps at one k-point, with the channel's inner planes held, and lined up the two sides by the potentials at their atoms. The insulator's edges are medians over 6 cells of the glass alone, which PET-MAD quenched and r²SCAN relaxed. They are from PBE0 with 1/ε∞ of exact exchange, in one snapshot of PET-MAD's zero-point and 300 K vibrations. The channel's edges are HSE06's at r²SCAN's lattice, with the valence edge raised as spin–orbit coupling raises r²SCAN's. The code is our DFT code, but for the channel's lattice and spin–orbit shift and the glass's ε∞, which are VASP's.", "check_against_measurements": {"summary": "This method failed its check, against internal photoemission from one group on 12 channels and photoemission from seven groups on silicon. Between channels, a change in the insulator's conduction edge over the channel's valence edge was 0.68 eV off (root mean square), where 0.5 was allowed and predicting no change gives 0.70. A change of insulator was 0.69 eV off for electrons, against 0.64, and 0.87 for holes, against 0.92. Without silica, both were about twice as far off as predicting no change. Against internal photoemission, the conduction edges of insulators other than silica lay 0.5 eV too low on silicon, on average, and 0.5 eV too high on germanium. Barriers for holes were 0.7 eV too high on average, and Al₂O₃'s and HfO₂'s on silicon 0.9 to 2.3 eV too high. Nine of the alloy channels weren't compared, SiGe among them. The channel's gap, which the barrier for electrons subtracts, is unchecked, as are the density, the permittivity and the bonds.", "properties": {}}, "caveats": ["The potential feels no long-range field, and it sets where the ions near the interface end up, and so the interface's dipole. Melting eight pairs again in r²SCAN moved their mean barriers by up to 0.7 eV, and the standard errors leave that out.", "A stack has a gap if r²SCAN gives it over 0.3 eV at its one k-point. The others are averaged in, and the mean is unsound if they are the majority.", "By our own rule, a cell is partly crystallised if its cations' strongest Bragg peak is over half a perfect crystal's. Glassy ones have 0.15 to 0.4 of it, and some lie between.", "The hybrid's gaps of these glasses can miss those of real films by about 2 eV either way. Silica's is 9.9 eV against a measured 8.9 (Afanas'ev and Stesmans, 2000)."], "caution": "Some of these results are doubtful; see the notes after them.", "against_photoemission": "This very pair wasn't compared. In the check's Al₂O₃ on InSb, the insulator's conduction edge over the channel's valence edge is 0.12 eV above one group's measured value, and the barrier for holes is 0.94 eV above what follows from that group's gap of the insulator. This design may miss by another amount.", "this_stack": {"electron_barrier_ev": 3.066, "hole_barrier_ev": 4.416, "r2scan_gap_at_one_k_point_ev": 0.955}, "mean_of_all_stacks": {"electron_barrier_ev": 3.342, "hole_barrier_ev": 4.142, "percent_with_a_gap": 100.0}, "partly_crystallised": false, "strongest_bragg_peak_of_the_cations": 0.123, "mean_atom_of_the_channel_faces": {"bonds_to_insulator_anions": 2.562, "bonds_to_insulator_cations": 0.5, "bonds_along_the_face": 0.0, "share_with_under_four_bonds": 0.0}, "largest_force_left_ev_angstrom": 0.083, "quench_ps": 14.1, "structure_from_learned_potential": {"lattice_angstrom": [[13.113, 0.0, 0.0], [0.0, 13.113, 0.0], [0.0, 0.0, 34.029]], "sites_fractional": [["In", 0.0133, 0.007, 0.4777], ["In", 0.2193, 0.2233, 0.47], ["In", 0.9807, 0.5065, 0.4719], ["In", 0.2908, 0.7754, 0.4831], ["In", 0.4939, 0.0032, 0.4667], ["In", 0.8089, 0.2787, 0.4698], ["In", 0.5106, 0.4374, 0.4976], ["In", 0.7765, 0.8123, 0.4891], ["Sb", 0.1232, 0.385, 0.4297], ["Sb", 0.3635, 0.1252, 0.4239], ["Sb", 0.1251, 0.8601, 0.4329], ["Sb", 0.3947, 0.6124, 0.4436], ["Sb", 0.6263, 0.3635, 0.4328], ["Sb", 0.8987, 0.1281, 0.4249], ["Sb", 0.6378, 0.8818, 0.4279], ["Sb", 0.8593, 0.6518, 0.4355], ["In", 0.0132, 0.262, 0.3802], ["In", 0.237, 0.9875, 0.3832], ["In", 0.9967, 0.7484, 0.3841], ["In", 0.2603, 0.5118, 0.3877], ["In", 0.4998, 0.2512, 0.3826], ["In", 0.7578, 0.0092, 0.3826], ["In", 0.4997, 0.745, 0.3876], ["In", 0.7471, 0.5069, 0.3877], ["Sb", 0.125, 0.125, 0.3372], ["Sb", 0.375, 0.375, 0.3372], ["Sb", 0.125, 0.625, 0.3372], ["Sb", 0.375, 0.875, 0.3372], ["Sb", 0.625, 0.125, 0.3372], ["Sb", 0.875, 0.375, 0.3372], ["Sb", 0.625, 0.625, 0.3372], ["Sb", 0.875, 0.875, 0.3372], ["In", 0.0, 0.0, 0.289], ["In", 0.25, 0.25, 0.289], ["In", 0.0, 0.5, 0.289], ["In", 0.25, 0.75, 0.289], ["In", 0.5, 0.0, 0.289], ["In", 0.75, 0.25, 0.289], ["In", 0.5, 0.5, 0.289], ["In", 0.75, 0.75, 0.289], ["Sb", 0.125, 0.375, 0.2408], ["Sb", 0.375, 0.125, 0.2408], ["Sb", 0.125, 0.875, 0.2408], ["Sb", 0.375, 0.625, 0.2408], ["Sb", 0.625, 0.375, 0.2408], ["Sb", 0.875, 0.125, 0.2408], ["Sb", 0.625, 0.875, 0.2408], ["Sb", 0.875, 0.625, 0.2408], ["In", 0.0, 0.25, 0.1927], ["In", 0.25, 0.0, 0.1927], ["In", 0.0, 0.75, 0.1927], ["In", 0.25, 0.5, 0.1927], ["In", 0.5, 0.25, 0.1927], ["In", 0.75, 0.0, 0.1927], ["In", 0.5, 0.75, 0.1927], ["In", 0.75, 0.5, 0.1927], ["Sb", 0.125, 0.125, 0.1445], ["Sb", 0.375, 0.375, 0.1445], ["Sb", 0.125, 0.625, 0.1445], ["Sb", 0.375, 0.875, 0.1445], ["Sb", 0.625, 0.125, 0.1445], ["Sb", 0.875, 0.375, 0.1445], ["Sb", 0.625, 0.625, 0.1445], ["Sb", 0.875, 0.875, 0.1445], ["In", 0.993, 0.0081, 0.0947], ["In", 0.2537, 0.2445, 0.0977], ["In", 0.0013, 0.4973, 0.0945], ["In", 0.2526, 0.7476, 0.095], ["In", 0.4931, 0.0036, 0.0983], ["In", 0.7659, 0.2364, 0.0976], ["In", 0.5034, 0.4981, 0.0968], ["In", 0.7497, 0.7504, 0.0969], ["Sb", 0.1383, 0.3697, 0.0488], ["Sb", 0.374, 0.1238, 0.0468], ["Sb", 0.1304, 0.8815, 0.0461], ["Sb", 0.3952, 0.6379, 0.0477], ["Sb", 0.6529, 0.3853, 0.056], ["Sb", 0.8971, 0.1438, 0.0432], ["Sb", 0.6121, 0.8714, 0.0554], ["Sb", 0.8801, 0.6325, 0.0468], ["In", 0.0834, 0.2923, 0.9747], ["In", 0.2734, 0.9805, 0.9954], ["In", 0.0105, 0.7518, 0.9976], ["In", 0.2933, 0.4831, 0.0085], ["In", 0.5472, 0.229, 0.0194], ["In", 0.7426, 0.0113, 0.0198], ["In", 0.5198, 0.7619, 0.9926], ["In", 0.7275, 0.544, 0.9993], ["O", 0.7152, 0.4872, 0.8002], ["Al", 0.1508, 0.2698, 0.7541], ["Al", 0.0276, 0.8611, 0.91], ["O", 0.0089, 0.6799, 0.8116], ["O", 0.6381, 0.6617, 0.9762], ["Al", 0.6067, 0.1472, 0.9446], ["Al", 0.4465, 0.8192, 0.6735], ["O", 0.7937, 0.9926, 0.6492], ["O", 0.2144, 0.788, 0.6269], ["Al", 0.9051, 0.4603, 0.9272], ["O", 0.5337, 0.9071, 0.6961], ["O", 0.541, 0.2785, 0.6257], ["Al", 0.7245, 0.0678, 0.6123], ["O", 0.4925, 0.6451, 0.5519], ["Al", 0.2424, 0.1483, 0.9085], ["Al", 0.2774, 0.8778, 0.7237], ["O", 0.4475, 0.0962, 0.6003], ["O", 0.3018, 0.5988, 0.5961], ["Si", 0.2225, 0.3023, 0.669], ["O", 0.6414, 0.7596, 0.5207], ["O", 0.322, 0.2288, 0.6717], ["Si", 0.4467, 0.4022, 0.7212], ["O", 0.1593, 0.826, 0.7051], ["Al", 0.2136, 0.4978, 0.715], ["O", 0.9367, 0.8288, 0.9461], ["O", 0.478, 0.4387, 0.6787], ["O", 0.2557, 0.0264, 0.9346], ["Al", 0.7622, 0.4749, 0.5299], ["O", 0.8145, 0.553, 0.9425], ["O", 0.9564, 0.8967, 0.6059], ["Al", 0.4751, 0.9391, 0.9395], ["O", 0.4496, 0.2812, 0.7312], ["Al", 0.68, 0.9262, 0.6701], ["Al", 0.285, 0.3761, 0.932], ["O", 0.1452, 0.8526, 0.9345], ["O", 0.0891, 0.5457, 0.5104], ["O", 0.6339, 0.516, 0.5211], ["Al", 0.5901, 0.4325, 0.7942], ["Al", 0.9679, 0.792, 0.6398], ["O", 0.2879, 0.7698, 0.9067], ["O", 0.4848, 0.9204, 0.5684], ["O", 0.9759, 0.3242, 0.8483], ["O", 0.0806, 0.0012, 0.737], ["Al", 0.6256, 0.64, 0.5457], ["Al", 0.7351, 0.2445, 0.7949], ["O", 0.2037, 0.7661, 0.542], ["Si", 0.1055, 0.1211, 0.6278], ["O", 0.6426, 0.2383, 0.703], ["O", 0.2649, 0.9464, 0.5737], ["O", 0.3045, 0.011, 0.7174], ["Al", 0.7853, 0.0795, 0.8876], ["Al", 0.0168, 0.0746, 0.7744], ["Al", 0.5718, 0.5809, 0.9389], ["O", 0.7634, 0.7802, 0.9139], ["Al", 0.2106, 0.044, 0.7561], ["O", 0.3689, 0.6055, 0.867], ["Al", 0.4803, 0.0125, 0.6405], ["O", 0.91, 0.4825, 0.7981], ["O", 0.2128, 0.7186, 0.8131], ["Al", 0.8656, 0.9737, 0.8124], ["O", 0.0476, 0.6974, 0.6597], ["O", 0.2245, 0.2588, 0.9377], ["Al", 0.0245, 0.4142, 0.8159], ["O", 0.4382, 0.0664, 0.521], ["O", 0.7758, 0.8876, 0.9839], ["Al", 0.9238, 0.9821, 0.645], ["Al", 0.8838, 0.2093, 0.6542], ["O", 0.614, 0.9944, 0.6312], ["O", 0.6301, 0.9777, 0.5234], ["O", 0.7711, 0.3546, 0.5583], ["Al", 0.5552, 0.8584, 0.5308], ["O", 0.9812, 0.2773, 0.5354], ["Al", 0.3987, 0.5167, 0.781], ["O", 0.3732, 0.8134, 0.826], ["O", 0.5173, 0.4655, 0.7527], ["Al", 0.9924, 0.5916, 0.6299], ["Al", 0.4217, 0.2043, 0.6327], ["O", 0.3504, 0.1581, 0.8797], ["O", 0.2806, 0.5357, 0.8111], ["O", 0.1047, 0.1311, 0.4958], ["Al", 0.375, 0.1407, 0.7145], ["O", 0.1442, 0.572, 0.7474], ["O", 0.6575, 0.5906, 0.6588], ["Al", 0.1702, 0.9002, 0.5396], ["Al", 0.4889, 0.3517, 0.5845], ["Al", 0.0418, 0.8796, 0.7208], ["Al", 0.8155, 0.5773, 0.815], ["O", 0.1756, 0.3526, 0.7106], ["O", 0.1045, 0.6138, 0.5933], ["Al", 0.9173, 0.2496, 0.7305], ["O", 0.0219, 0.9835, 0.8926], ["O", 0.3909, 0.4403, 0.5448], ["O", 0.1171, 0.3614, 0.7873], ["Si", 0.6282, 0.9794, 0.8297], ["Al", 0.2283, 0.522, 0.8596], ["Si", 0.9206, 0.7546, 0.7898], ["O", 0.9952, 0.539, 0.9024], ["O", 0.5769, 0.855, 0.9413], ["O", 0.6045, 0.4724, 0.9688], ["O", 0.9015, 0.6932, 0.6143], ["O", 0.8771, 0.0304, 0.7647], ["O", 0.6856, 0.4055, 0.6513], ["Al", 0.9104, 0.347, 0.5683], ["O", 0.4049, 0.94, 0.8907], ["O", 0.7547, 0.1934, 0.6336], ["O", 0.1274, 0.1357, 0.8813], ["O", 0.6958, 0.1392, 0.7679], ["Al", 0.3929, 0.6889, 0.907], ["O", 0.5402, 0.0564, 0.8448], ["Al", 0.1034, 0.0325, 0.8476], ["O", 0.1453, 0.0768, 0.8003], ["O", 0.2493, 0.1763, 0.7453], ["Al", 0.7781, 0.078, 0.7343], ["O", 0.6925, 0.9905, 0.7156], ["O", 0.843, 0.4279, 0.4919], ["O", 0.2003, 0.457, 0.9573], ["O", 0.9803, 0.105, 0.6422], ["O", 0.4946, 0.0981, 0.7452], ["Al", 0.5719, 0.4812, 0.6483], ["Al", 0.7492, 0.0465, 0.5272], ["O", 0.6773, 0.6987, 0.5951], ["O", 0.6459, 0.6387, 0.8989], ["O", 0.6065, 0.8766, 0.8578], ["Al", 0.4683, 0.8552, 0.8566], ["Al", 0.6794, 0.2505, 0.5501], ["O", 0.0267, 0.159, 0.9563], ["O", 0.606, 0.9422, 0.7858], ["O", 0.9777, 0.0398, 0.824], ["Al", 0.1319, 0.6176, 0.7942], ["O", 0.7415, 0.1785, 0.5123], ["O", 0.4574, 0.1143, 0.672], ["O", 0.1855, 0.4374, 0.5781], ["O", 0.0495, 0.7413, 0.8861], ["Al", 0.3455, 0.6747, 0.8185], ["O", 0.8319, 0.305, 0.7645], ["Al", 0.765, 0.5031, 0.6727], ["Al", 0.654, 0.2721, 0.6555], ["Si", 0.6377, 0.7096, 0.6414], ["Al", 0.8105, 0.701, 0.5772], ["O", 0.8513, 0.6194, 0.8625], ["Al", 0.2446, 0.8504, 0.8178], ["O", 0.6885, 0.1462, 0.9067], ["O", 0.8249, 0.6788, 0.7831], ["O", 0.4427, 0.8642, 0.5], ["O", 0.5636, 0.3165, 0.5433], ["Al", 0.7786, 0.6428, 0.9065], ["O", 0.8497, 0.9677, 0.5045], ["Al", 0.2007, 0.5093, 0.6263], ["Al", 0.4176, 0.5573, 0.5751], ["O", 0.8476, 0.3574, 0.9051], ["Al", 0.2539, 0.9072, 0.9069], ["O", 0.7829, 0.2523, 0.8413], ["O", 0.2211, 0.5877, 0.6731], ["O", 0.7499, 0.0173, 0.8387], ["O", 0.3844, 0.9155, 0.6429], ["Al", 0.2569, 0.9236, 0.6244], ["O", 0.7066, 0.7963, 0.6615], ["O", 0.5042, 0.0668, 0.9299], ["O", 0.7842, 0.4887, 0.7211], ["O", 0.3457, 0.7804, 0.702], ["Al", 0.5146, 0.3892, 0.9495], ["O", 0.3863, 0.3952, 0.9656], ["O", 0.8831, 0.8456, 0.8187], ["O", 0.3689, 0.2899, 0.5928], ["Al", 0.1613, 0.7171, 0.919], ["Al", 0.2825, 0.356, 0.5612], ["Al", 0.5686, 0.9853, 0.7388], ["O", 0.9638, 0.8868, 0.6781], ["O", 0.5467, 0.2634, 0.9558], ["O", 0.3056, 0.4217, 0.8828], ["O", 0.3965, 0.8896, 0.9757], ["O", 0.2596, 0.9316, 0.5022], ["O", 0.8455, 0.8036, 0.5471], ["O", 0.8991, 0.1609, 0.8878], ["Al", 0.0145, 0.1119, 0.9102], ["O", 0.4291, 0.6436, 0.7823], ["O", 0.069, 0.4796, 0.6446], ["Al", 0.9988, 0.6285, 0.8628], ["Al", 0.9089, 0.923, 0.556], ["Al", 0.6232, 0.7801, 0.9013], ["O", 0.6437, 0.13, 0.5729], ["Si", 0.8767, 0.2805, 0.8701], ["O", 0.2142, 0.2757, 0.5293], ["Al", 0.5285, 0.0549, 0.5609], ["Al", 0.2121, 0.6984, 0.5861], ["O", 0.9774, 0.8013, 0.7524], ["O", 0.6363, 0.111, 0.9929], ["O", 0.8825, 0.5122, 0.6488], ["O", 0.2425, 0.9094, 0.7728], ["O", 0.0276, 0.2001, 0.752], ["Al", 0.813, 0.4384, 0.7647], ["O", 0.2609, 0.4037, 0.648], ["O", 0.1683, 0.0192, 0.6399], ["O", 0.3381, 0.4597, 0.736], ["O", 0.9598, 0.4717, 0.5741], ["Si", 0.8181, 0.8728, 0.941], ["Al", 0.0814, 0.5086, 0.5579], ["O", 0.199, 0.9274, 0.857], ["O", 0.0392, 0.9329, 0.5349], ["O", 0.5116, 0.4682, 0.9066], ["O", 0.8131, 0.0237, 0.5732], ["O", 0.6162, 0.3037, 0.7857], ["O", 0.509, 0.4811, 0.6027], ["O", 0.1854, 0.5898, 0.9013], ["O", 0.0044, 0.4309, 0.9605], ["Al", 0.1812, 0.7188, 0.6736], ["Al", 0.3682, 0.9525, 0.5365], ["Al", 0.4266, 0.479, 0.8686], ["O", 0.1061, 0.1398, 0.5818], ["O", 0.518, 0.7308, 0.6464], ["O", 0.4776, 0.4551, 0.8225], ["O", 0.9348, 0.3173, 0.6874], ["Al", 0.093, 0.208, 0.5387], ["Al", 0.45, 0.077, 0.8817], ["O", 0.4943, 0.7508, 0.885], ["O", 0.781, 0.5995, 0.547], ["O", 0.451, 0.6428, 0.9488], ["O", 0.134, 0.2284, 0.6505], ["O", 0.855, 0.1526, 0.7033], ["Al", 0.5729, 0.2135, 0.745], ["O", 0.1017, 0.6562, 0.962], ["Al", 0.963, 0.4013, 0.649], ["O", 0.9239, 0.3016, 0.6168], ["O", 0.8191, 0.9723, 0.914], ["O", 0.0957, 0.5279, 0.836], ["Al", 0.0951, 0.5305, 0.9398]]}, "structure_after_r2scan": {"lattice_angstrom": [[13.113, 0.0, 0.0], [0.0, 13.113, 0.0], [0.0, 0.0, 34.029]], "sites_fractional": [["In", 0.0122, 0.9934, 0.478], ["In", 0.2142, 0.2187, 0.4709], ["In", 0.9803, 0.5069, 0.473], ["In", 0.2901, 0.7683, 0.4833], ["In", 0.4915, 0.9997, 0.4694], ["In", 0.8547, 0.2599, 0.4845], ["In", 0.5098, 0.4242, 0.4968], ["In", 0.773, 0.8018, 0.4902], ["Sb", 0.1202, 0.3822, 0.4306], ["Sb", 0.3638, 0.1247, 0.4258], ["Sb", 0.1268, 0.8528, 0.4327], ["Sb", 0.3953, 0.6068, 0.4444], ["Sb", 0.6388, 0.3407, 0.4374], ["Sb", 0.9, 0.1215, 0.4262], ["Sb", 0.6355, 0.8795, 0.4299], ["Sb", 0.8559, 0.6462, 0.4356], ["In", 0.01, 0.2588, 0.3804], ["In", 0.2368, 0.9871, 0.3838], ["In", 0.9937, 0.7448, 0.3841], ["In", 0.2599, 0.5103, 0.3881], ["In", 0.502, 0.2538, 0.384], ["In", 0.7536, 0.0065, 0.3833], ["In", 0.4979, 0.7427, 0.3882], ["In", 0.7372, 0.4957, 0.3897], ["Sb", 0.125, 0.125, 0.3372], ["Sb", 0.375, 0.375, 0.3372], ["Sb", 0.125, 0.625, 0.3372], ["Sb", 0.375, 0.875, 0.3372], ["Sb", 0.625, 0.125, 0.3372], ["Sb", 0.875, 0.375, 0.3372], ["Sb", 0.625, 0.625, 0.3372], ["Sb", 0.875, 0.875, 0.3372], ["In", 0.0, 0.0, 0.289], ["In", 0.25, 0.25, 0.289], ["In", 0.0, 0.5, 0.289], ["In", 0.25, 0.75, 0.289], ["In", 0.5, 0.0, 0.289], ["In", 0.75, 0.25, 0.289], ["In", 0.5, 0.5, 0.289], ["In", 0.75, 0.75, 0.289], ["Sb", 0.125, 0.375, 0.2408], ["Sb", 0.375, 0.125, 0.2408], ["Sb", 0.125, 0.875, 0.2408], ["Sb", 0.375, 0.625, 0.2408], ["Sb", 0.625, 0.375, 0.2408], ["Sb", 0.875, 0.125, 0.2408], ["Sb", 0.625, 0.875, 0.2408], ["Sb", 0.875, 0.625, 0.2408], ["In", 0.0, 0.25, 0.1927], ["In", 0.25, 0.0, 0.1927], ["In", 0.0, 0.75, 0.1927], ["In", 0.25, 0.5, 0.1927], ["In", 0.5, 0.25, 0.1927], ["In", 0.75, 0.0, 0.1927], ["In", 0.5, 0.75, 0.1927], ["In", 0.75, 0.5, 0.1927], ["Sb", 0.125, 0.125, 0.1445], ["Sb", 0.375, 0.375, 0.1445], ["Sb", 0.125, 0.625, 0.1445], ["Sb", 0.375, 0.875, 0.1445], ["Sb", 0.625, 0.125, 0.1445], ["Sb", 0.875, 0.375, 0.1445], ["Sb", 0.625, 0.625, 0.1445], ["Sb", 0.875, 0.875, 0.1445], ["In", 0.9943, 0.0072, 0.0944], ["In", 0.2551, 0.2429, 0.098], ["In", 0.0014, 0.4974, 0.095], ["In", 0.2506, 0.749, 0.095], ["In", 0.4937, 0.0025, 0.0984], ["In", 0.7673, 0.2351, 0.0976], ["In", 0.5022, 0.499, 0.097], ["In", 0.7512, 0.7496, 0.0971], ["Sb", 0.1382, 0.3684, 0.0497], ["Sb", 0.3739, 0.1222, 0.0462], ["Sb", 0.1281, 0.8796, 0.0453], ["Sb", 0.3919, 0.6365, 0.0471], ["Sb", 0.6499, 0.3824, 0.0561], ["Sb", 0.8985, 0.1435, 0.0424], ["Sb", 0.6136, 0.8705, 0.0552], ["Sb", 0.8786, 0.6288, 0.0466], ["In", 0.0828, 0.2877, 0.9766], ["In", 0.2726, 0.9784, 0.996], ["In", 0.0102, 0.7462, 0.9984], ["In", 0.2924, 0.4788, 0.0087], ["In", 0.5468, 0.2256, 0.019], ["In", 0.7445, 0.009, 0.02], ["In", 0.5199, 0.7562, 0.9939], ["In", 0.7256, 0.5363, 0.0001], ["O", 0.7134, 0.4818, 0.8008], ["Al", 0.1481, 0.2621, 0.7559], ["Al", 0.0269, 0.856, 0.9109], ["O", 0.0095, 0.6716, 0.8125], ["O", 0.6361, 0.6546, 0.9776], ["Al", 0.6064, 0.1417, 0.9447], ["Al", 0.4449, 0.811, 0.6761], ["O", 0.7915, 0.9844, 0.6507], ["O", 0.2098, 0.7784, 0.6286], ["Al", 0.9038, 0.4544, 0.9283], ["O", 0.531, 0.9069, 0.6952], ["O", 0.5361, 0.2686, 0.6267], ["Al", 0.7216, 0.0587, 0.6133], ["O", 0.4894, 0.6342, 0.5537], ["Al", 0.2413, 0.1433, 0.9091], ["Al", 0.2781, 0.8715, 0.7261], ["O", 0.4431, 0.082, 0.6041], ["O", 0.2984, 0.5887, 0.5975], ["Si", 0.2195, 0.2942, 0.6708], ["O", 0.638, 0.7479, 0.5214], ["O", 0.3185, 0.2205, 0.6734], ["Si", 0.4438, 0.3951, 0.7222], ["O", 0.1607, 0.8186, 0.7062], ["Al", 0.2106, 0.4894, 0.7152], ["O", 0.936, 0.8233, 0.947], ["O", 0.4758, 0.4309, 0.6798], ["O", 0.2538, 0.0213, 0.9349], ["Al", 0.7584, 0.4652, 0.5301], ["O", 0.8131, 0.5473, 0.9434], ["O", 0.9522, 0.8869, 0.6072], ["Al", 0.4739, 0.933, 0.9402], ["O", 0.4456, 0.2745, 0.7331], ["Al", 0.6781, 0.9186, 0.6714], ["Al", 0.2836, 0.3699, 0.9327], ["O", 0.1441, 0.8467, 0.9357], ["O", 0.0879, 0.5389, 0.513], ["O", 0.6306, 0.5059, 0.5213], ["Al", 0.5877, 0.4272, 0.7951], ["Al", 0.962, 0.7832, 0.6413], ["O", 0.2871, 0.7642, 0.9076], ["O", 0.4815, 0.9064, 0.5698], ["O", 0.9746, 0.3195, 0.8505], ["O", 0.0793, 0.9948, 0.7383], ["Al", 0.6219, 0.629, 0.5467], ["Al", 0.7331, 0.239, 0.7959], ["O", 0.2015, 0.7556, 0.5433], ["Si", 0.1011, 0.1133, 0.6292], ["O", 0.6378, 0.2327, 0.7043], ["O", 0.2623, 0.9355, 0.5756], ["O", 0.3034, 0.0052, 0.7197], ["Al", 0.7853, 0.0728, 0.888], ["Al", 0.0147, 0.0671, 0.7758], ["Al", 0.5707, 0.5751, 0.9398], ["O", 0.7623, 0.7741, 0.9149], ["Al", 0.2089, 0.038, 0.7577], ["O", 0.3659, 0.5992, 0.8675], ["Al", 0.4786, 0.0019, 0.6458], ["O", 0.9085, 0.4751, 0.7988], ["O", 0.2116, 0.7122, 0.8141], ["Al", 0.8644, 0.9646, 0.8134], ["O", 0.0402, 0.689, 0.6625], ["O", 0.2226, 0.253, 0.9386], ["Al", 0.0227, 0.4076, 0.8174], ["O", 0.4363, 0.0564, 0.5245], ["O", 0.7743, 0.8845, 0.984], ["Al", 0.9212, 0.9733, 0.646], ["Al", 0.8794, 0.2001, 0.6558], ["O", 0.6116, 0.9863, 0.6324], ["O", 0.629, 0.9651, 0.5256], ["O", 0.7669, 0.3433, 0.5584], ["Al", 0.5525, 0.8474, 0.5317], ["O", 0.9656, 0.2591, 0.5347], ["Al", 0.3956, 0.5103, 0.7816], ["O", 0.3714, 0.8082, 0.8267], ["O", 0.5144, 0.4587, 0.7536], ["Al", 0.9888, 0.5833, 0.6327], ["Al", 0.4178, 0.1933, 0.6343], ["O", 0.35, 0.1526, 0.8807], ["O", 0.2754, 0.5311, 0.8112], ["O", 0.0994, 0.1234, 0.496], ["Al", 0.3729, 0.1357, 0.7168], ["O", 0.1413, 0.5637, 0.7477], ["O", 0.6543, 0.5817, 0.6595], ["Al", 0.1681, 0.8892, 0.5412], ["Al", 0.483, 0.3408, 0.585], ["Al", 0.0422, 0.8732, 0.7217], ["Al", 0.8152, 0.571, 0.8157], ["O", 0.1719, 0.3434, 0.7123], ["O", 0.1014, 0.6041, 0.5959], ["Al", 0.9148, 0.2428, 0.7316], ["O", 0.0226, 0.9792, 0.8942], ["O", 0.3871, 0.4275, 0.5467], ["O", 0.1152, 0.3536, 0.7891], ["Si", 0.627, 0.973, 0.8303], ["Al", 0.2266, 0.5165, 0.8606], ["Si", 0.9222, 0.7465, 0.7906], ["O", 0.9933, 0.5335, 0.9035], ["O", 0.5741, 0.8469, 0.9418], ["O", 0.6039, 0.4657, 0.9686], ["O", 0.8978, 0.6834, 0.6159], ["O", 0.8754, 0.022, 0.7659], ["O", 0.6822, 0.3962, 0.652], ["Al", 0.9039, 0.3364, 0.57], ["O", 0.4044, 0.9343, 0.8912], ["O", 0.7507, 0.1842, 0.6352], ["O", 0.1262, 0.1315, 0.8819], ["O", 0.6945, 0.1331, 0.7692], ["Al", 0.392, 0.6831, 0.9074], ["O", 0.5395, 0.0502, 0.8456], ["Al", 0.1018, 0.0267, 0.8489], ["O", 0.143, 0.0716, 0.8016], ["O", 0.2476, 0.1703, 0.7474], ["Al", 0.7761, 0.0701, 0.7359], ["O", 0.6904, 0.9829, 0.7171], ["O", 0.8485, 0.4203, 0.495], ["O", 0.1989, 0.4515, 0.9574], ["O", 0.9772, 0.0965, 0.6442], ["O", 0.4927, 0.0922, 0.7478], ["Al", 0.5686, 0.4721, 0.6488], ["Al", 0.7475, 0.0337, 0.5287], ["O", 0.6734, 0.6915, 0.5966], ["O", 0.6451, 0.6331, 0.9], ["O", 0.606, 0.8708, 0.8586], ["Al", 0.4676, 0.8496, 0.857], ["Al", 0.6739, 0.2382, 0.5503], ["O", 0.0258, 0.155, 0.9574], ["O", 0.6025, 0.9345, 0.7867], ["O", 0.9763, 0.0305, 0.8252], ["Al", 0.1351, 0.6069, 0.795], ["O", 0.745, 0.1663, 0.515], ["O", 0.4558, 0.1083, 0.6749], ["O", 0.1824, 0.4277, 0.5807], ["O", 0.0484, 0.7362, 0.8871], ["Al", 0.3446, 0.6699, 0.8193], ["O", 0.8294, 0.299, 0.7654], ["Al", 0.7614, 0.4941, 0.6731], ["Al", 0.649, 0.263, 0.6564], ["Si", 0.6348, 0.7018, 0.643], ["Al", 0.8061, 0.6913, 0.5786], ["O", 0.8501, 0.6133, 0.8632], ["Al", 0.242, 0.8439, 0.8192], ["O", 0.6884, 0.139, 0.9069], ["O", 0.8263, 0.6713, 0.7834], ["O", 0.4404, 0.8559, 0.5007], ["O", 0.5593, 0.3054, 0.5443], ["Al", 0.7779, 0.6367, 0.9074], ["O", 0.8488, 0.9566, 0.506], ["Al", 0.1981, 0.5019, 0.6279], ["Al", 0.4138, 0.5459, 0.5759], ["O", 0.8448, 0.3511, 0.9067], ["Al", 0.2526, 0.9014, 0.9081], ["O", 0.7816, 0.2484, 0.8421], ["O", 0.218, 0.5821, 0.6741], ["O", 0.7488, 0.0102, 0.8392], ["O", 0.3792, 0.9059, 0.646], ["Al", 0.2537, 0.9144, 0.6262], ["O", 0.7037, 0.7881, 0.6635], ["O", 0.5043, 0.0603, 0.9305], ["O", 0.7817, 0.4812, 0.7215], ["O", 0.3541, 0.7755, 0.7091], ["Al", 0.5136, 0.3837, 0.9493], ["O", 0.3856, 0.3898, 0.9661], ["O", 0.8836, 0.8369, 0.8197], ["O", 0.3631, 0.278, 0.5944], ["Al", 0.1605, 0.7117, 0.9202], ["Al", 0.2776, 0.3454, 0.5628], ["Al", 0.5663, 0.98, 0.7399], ["O", 0.9632, 0.8792, 0.6793], ["O", 0.5457, 0.2578, 0.9555], ["O", 0.3033, 0.4156, 0.8832], ["O", 0.3933, 0.8863, 0.976], ["O", 0.2575, 0.922, 0.5042], ["O", 0.8421, 0.7928, 0.5484], ["O", 0.898, 0.1554, 0.8886], ["Al", 0.0141, 0.1077, 0.9112], ["O", 0.4286, 0.636, 0.784], ["O", 0.0662, 0.4716, 0.6472], ["Al", 0.999, 0.6228, 0.8638], ["Al", 0.9063, 0.9122, 0.5568], ["Al", 0.6217, 0.7735, 0.9017], ["O", 0.6391, 0.1195, 0.5743], ["Si", 0.8745, 0.2751, 0.8715], ["O", 0.2042, 0.2681, 0.5312], ["Al", 0.5246, 0.0414, 0.5649], ["Al", 0.2093, 0.689, 0.5875], ["O", 0.9792, 0.7948, 0.7536], ["O", 0.6384, 0.109, 0.9932], ["O", 0.8794, 0.5019, 0.6493], ["O", 0.2389, 0.9037, 0.7745], ["O", 0.0242, 0.193, 0.7536], ["Al", 0.8112, 0.4325, 0.7653], ["O", 0.258, 0.3982, 0.6514], ["O", 0.1651, 0.0119, 0.6408], ["O", 0.3352, 0.4532, 0.7367], ["O", 0.9601, 0.4561, 0.5753], ["Si", 0.8177, 0.867, 0.9414], ["Al", 0.0796, 0.4995, 0.5601], ["O", 0.1973, 0.9215, 0.8583], ["O", 0.0375, 0.9229, 0.5364], ["O", 0.5101, 0.4627, 0.9067], ["O", 0.8105, 0.013, 0.5749], ["O", 0.614, 0.298, 0.7869], ["O", 0.5046, 0.4698, 0.6037], ["O", 0.1829, 0.5851, 0.9017], ["O", 0.0034, 0.4252, 0.9615], ["Al", 0.1724, 0.7102, 0.6747], ["Al", 0.3659, 0.9415, 0.5383], ["Al", 0.4243, 0.4728, 0.8693], ["O", 0.0964, 0.1327, 0.5831], ["O", 0.5154, 0.7232, 0.6487], ["O", 0.4739, 0.4482, 0.8231], ["O", 0.9329, 0.3086, 0.6882], ["Al", 0.087, 0.1963, 0.5392], ["Al", 0.449, 0.0709, 0.8824], ["O", 0.4932, 0.7437, 0.8845], ["O", 0.7759, 0.5875, 0.5497], ["O", 0.4499, 0.6365, 0.9489], ["O", 0.1316, 0.2212, 0.6512], ["O", 0.8514, 0.1457, 0.7049], ["Al", 0.5701, 0.2074, 0.7465], ["O", 0.1012, 0.6505, 0.9631], ["Al", 0.9609, 0.3916, 0.6494], ["O", 0.9203, 0.2905, 0.6178], ["O", 0.8201, 0.9652, 0.9137], ["O", 0.0941, 0.5202, 0.8373], ["Al", 0.0934, 0.5251, 0.9407]]}, "definitions": "The barrier for holes is the channel's valence edge less the insulator's, and that for electrons is the insulator's conduction edge less the channel's. By our own rule, the glass's valence edge passes over one filled level for every 20 anions, which in oxides usually puts it 0.2 to 0.7 eV under the highest, and with nitrogen can put it further. Its conduction edge passes over up to as many empty levels that are spread over fewer than ten atoms.", "notes_on_the_results": {"caveats": ["The channel has next to no gap in this calculation, and any that the real one has would lower the barrier for electrons."]}, "run_times": ["r²SCAN and HSE06 on the channel's crystal in our DFT code (8 atoms): 59 s on 16 vCPUs (AMD EPYC).", "melt, quench and vibrations of the glass with PET-MAD, 6 runs (125 atoms): 2,697 to 4,099 s each on 4 vCPUs (AMD EPYC).", "r²SCAN relaxation of the glass in our DFT code, 6 runs (125 atoms): 99 to 333 s each on 16 vCPUs (AMD EPYC, Intel Xeon).", "levels of the glass in our DFT code, once with HSE06 and twice with dielectric-dependent PBE0, 6 runs (125 atoms): 133 to 356 s each on 16 vCPUs (AMD EPYC, Intel Xeon).", "melt and quench of the insulator on the channel with PET-MAD, 10 runs (314 atoms): 1,057 to 1,584 s each on 16 vCPUs (AMD EPYC, Intel Xeon).", "r²SCAN relaxation of the stack in our DFT code, 10 runs (314 atoms): 298 to 627 s each on 16 vCPUs (AMD EPYC, Intel Xeon)."]}